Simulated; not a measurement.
{"formula": "DyTiGe", "space_group": "P4/nmm", "property": "electric field gradients and quadrupole couplings", "method": {"name": "r²SCAN", "program": "our DFT code", "known_error": "In our tests on 74 crystals, none a known magnet or with a U, 83 quadrupole couplings lay typically 10% from the measured ones, but small ones can be far off, and in four salts with nearly degenerate d orbitals Fe's Mössbauer splittings were mostly 1.6 to 3 times too large."}, "notes": ["The gradients are for atoms at rest. Vzz is the tensor's principal value of largest size. A coupling is the size of eQVzz/h, for the isotope's tabulated quadrupole moment Q (Stone, IAEA, INDC(NDS)-0833, 2021).", "The gradients are those of the magnetic state, whose order, uneven filling of the orbitals or slight distortion can give a site a gradient or an asymmetry that the structure's symmetry forbids. Where it makes a site's atoms differ, the largest is given. An NQR line leaves out the hyperfine field of that order, which would split it.", "In our tests on five metals of lanthanides with 4f in the core, each relaxed in both codes, our DFT code's and VASP's gradients at atoms other than the lanthanide and Pt differed by up to a quarter, and small ones and their asymmetries by more.", "Any hyperfine field from the 4f moments of Dy is left out.", "The remaining notes are on the crystal's structure and ground state.", "Dy is calculated as trivalent, with its 4f electrons held in the core, so their moment and levels are left out. Its PAW file is pslibrary's, regenerated with an added f projector that was set by agreement with VASP.", "r²SCAN can give a metal moments that are too large, or that the real one lacks, and can choose the wrong order."], "caution": "Some of these results are doubtful; see the notes after them.", "structure": {"origin_choice": 2, "cell": {"a": 4.033, "c": 7.716}, "sites": [["Dy", "2c", 0.25, 0.25, 0.348], ["Ti", "2a", 0.75, 0.25, 0], ["Ge", "2c", 0.25, 0.25, 0.7577]], "relaxed_in": "r²SCAN", "starting_structure": "a measured one from the Crystallography Open Database"}, "values": {"sites": {"Dy": {"Vzz_1e21_V_per_m2": null}, "Ti": {"Vzz_1e21_V_per_m2": -0.48, "asymmetry": 0.0, "Vzz_axis": "along c", "isotope": "49Ti", "quadrupole_coupling_size_MHz": 2.86, "highest_NQR_line_MHz": 0.612}, "Ge": {"Vzz_1e21_V_per_m2": 1.43, "asymmetry": 0.0, "isotope": "73Ge", "quadrupole_coupling_size_MHz": 6.78, "highest_NQR_line_MHz": 1.13}}}, "ground_state": {"method": "r²SCAN", "program": "our DFT code", "energy_above_hull_meV_per_atom": 0, "magnetic_order_without_4f_moments": "ferromagnetic"}, "notes_on_the_results": {"notes": ["In 10²¹ V/m², Vzz comes out as −5.48 (asymmetry 0.00) at Dy. That isn't given as a value, since the 4f electrons are frozen as a round shell, which leaves out their own gradient.", "At Ge, a coarser mesh of k-points may change the gradient by up to a quarter, or by 0.04 × 10²¹ V/m² where it is small.", "The remaining notes are on the crystal's structure and ground state.", "Learned potentials relaxed some other structures of this formula and put them higher, and DFT didn't calculate them, so one may still be lower.", "A non-collinear magnetic order, of which none was calculated, is likely to be lower."]}, "run_times": {"this_property": ["Our DFT code, r²SCAN single point with electric field gradients, 2 runs (6 atoms, spin-polarised): 20 s (1,452 k-points) and 35 s (3,150 k-points) on 16 vCPUs (AMD EPYC)."]}}